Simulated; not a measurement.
{"formula": "K2NaAsO4", "space_group": "P2_1/m", "property": "relaxed structure and formation energy", "method": {"name": "r²SCAN", "program": "dft", "known_error": "On oxides and halides in our tests, it missed measured formation enthalpies by 0.07 eV per atom and volumes by 1% on average. Its competing phases and elements may have used any of our builds. Put on one zero, their energies agreed within 0.13 meV per atom in nine of ten, but about one magnetic run in fifty ended in another state."}, "notes": ["The hull is built from a list of measured and predicted phases of these elements, in the same method. Most of those were relaxed by a learned potential and then loosely by DFT, which in a few left the potential's cell as it was.", "A label such as K1 counts that element's sites, in the structure's order.", "The formation energy is relative to bcc K, bcc Na, black As (not its usual form) and O₂ molecules.", "Our list of phases has no other structure of this formula, so none was compared.", "The gap in r²SCAN is typically 20 to 30% too narrow, by our tests."], "values": {"formation_energy_eV_per_atom": -1.891, "energy_above_hull_meV_per_atom": 0, "cohesive_energy_eV_per_atom": 4.02, "band_gap_eV": 4.42, "gap_is_direct": true, "least_direct_gap_eV": 4.42, "density_g_per_cm3": 3.05, "volume_Å3_per_atom": 16.33, "magnetic_order": "none", "dimensions_of_bonding": 3, "is_polar": false, "nearest_neighbours_Å": {"As–O": 1.69, "Na–O": 2.23, "K–O": 2.61}, "neighbours": {"K1": "6 O (1 at 2.61 and 5 at 2.96 to 2.99 Å) [2 more O at 3.27 Å]", "K2": "7 O at 2.70 to 3.04 Å", "Na": "5 O (1 at 2.23, 2 at 2.26 and 2 at 2.40 Å) [NaO₅ square pyramid]", "As": "4 O (2 at 1.69 and 2 at 1.70 Å) [AsO₄ tetrahedron]", "O1": "1 As at 1.69 Å and 5 K at 2.61 to 3.04 Å", "O2": "1 As at 1.69 Å, 1 Na at 2.23 Å and 4 K (1 at 2.70, 2 at 2.96 and 1 at 2.97 Å)", "O3": "1 As at 1.70 Å, 2 Na at 2.26 and 2.40 Å and 2 K at 2.79 and 2.99 Å"}, "shortest_distances_of_other_pairs_Å": {"K–Na": 3.22, "Na–Na": 3.28, "K–K": 3.5}, "lowest_mixture_of_other_formulas": [{"formula": "K3AsO4", "space_group": "Pnma", "share_of_atoms": 0.5, "formation_energy_eV_per_atom": -1.88, "structure_is_by_analogy": true}, {"formula": "KNa2AsO4", "space_group": "I-42m", "share_of_atoms": 0.5, "formation_energy_eV_per_atom": -1.887, "structure_is_from": "OQMD"}], "energy_above_that_mixture_meV_per_atom": -8}, "structure": {"cell": {"a": 5.877, "b": 5.889, "c": 7.556, "beta": 92.73}, "sites": [["K", "2e", 0.107, 0.25, 0.1707], ["K", "2e", 0.6852, 0.25, 0.4816], ["Na", "2e", 0.6135, 0.25, 0.9668], ["As", "2e", 0.188, 0.25, 0.7346], ["O", "2e", 0.2021, 0.25, 0.5119], ["O", "2e", 0.9159, 0.25, 0.7991], ["O", "4f", 0.3237, 0.0185, 0.8225]], "relaxed_in": "r²SCAN", "before_relaxation": {"source": "a guess, made by putting other elements into another crystal's structure, and relaxing or resizing it with learned potentials", "space_group": "P2_1/m", "cell": {"a": 5.752, "b": 5.849, "c": 7.659, "beta": 92.92}, "sites": [["K", "2e", 0.1465, 0.25, 0.1785], ["K", "2e", 0.6951, 0.25, 0.491], ["Na", "2e", 0.6302, 0.25, 0.9749], ["As", "2e", 0.2075, 0.25, 0.7353], ["O", "2e", 0.1999, 0.25, 0.5141], ["O", "2e", 0.9364, 0.25, 0.8126], ["O", "4f", 0.3545, 0.0167, 0.8134]]}}, "notes_on_the_results": {"notes": ["DFT reaches this structure both by itself and after a learned potential has taken the relaxation's first steps. No distortion of lower symmetry was looked for, except any that an order of spins or orbitals brings, so the crystal may be unstable against one.", "Through its 5 O, Na shares edges with 2 Na and 1 As, and corners with 3 As. Through its 4 O, As shares an edge with 1 Na, and corners with 3 Na. That count leaves out K.", "No moments survive from a start with parallel spins.", "The band gap is direct, at Γ. The valence bands are as high at the zone-boundary point k = (0.5, 0, −0.5), to within 0.01 eV. Here k is in the reciprocal axes of the conventional cell."]}, "run_times": {"relaxation_and_ground_state": ["The learned potential PET-MAD, first guess at the structure, which DFT may not use (16 atoms): 12 s on 4 vCPUs (Intel Xeon).", "r²SCAN single point, 2 runs (16 atoms, 36 k-points, spin-polarised): 25 s each on 4 vCPUs (Intel Xeon).", "r²SCAN single point (16 atoms, 150 k-points): 10 s on 16 vCPUs (Intel Xeon).", "r²SCAN relaxation, 2 runs (16 atoms, 36 k-points): 7 s (4 steps) and 9 s (7 steps) on 16 vCPUs (Intel Xeon).", "r²SCAN relaxation (16 atoms, 24 k-points, 3 steps): 9 s on 4 vCPUs (Intel Xeon).", "r²SCAN single point with band energies (16 atoms, 36 k-points, bands at 97 k-points): 10 s on 16 vCPUs (Intel Xeon).", "r²SCAN single point with band energies (16 atoms, 36 k-points, bands at 22 k-points): 19 s on 4 vCPUs (Intel Xeon).", "Together these used 16 vCPU-minutes."]}}